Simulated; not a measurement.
{"formula": "Hg3S2Cl2", "space_group": "I2_13", "property": "surface energy and band edges", "of": {"face": "(3 1 0)", "terminations": ["HgSCl2, with S at 0.25 Å beneath it as cut", "Hg, with HgSCl2 at 0.56 Å beneath it as cut"]}, "method": {"name": "r²SCAN+rVV10 on a slab", "program": "dft"}, "notes": ["The slab's two sides differ, so its energy and stress are their means, and any pair of numbers is in the order of the terminations.", "The slab is bare and stoichiometric. A learned potential (PET-OMat) chose its cut.", "The values leave out spin–orbit coupling.", "The remaining notes are on the crystal's structure and ground state.", "The gap in r²SCAN+rVV10 is typically 20 to 30% too narrow, by our tests."], "caution": "Some of these results are doubtful; see the notes after them.", "values": {"mean_surface_energy_J_per_m2": null, "ionisation_energy_eV": null, "electron_affinity_eV": null}, "structure": {"cell": {"a": 8.941}, "sites": [["Hg", "12b", 0.3032, 0, 0.25], ["S", "8a", 0.2681, 0.2681, 0.2681], ["Cl", "8a", 0.0131, 0.0131, 0.0131]], "relaxed_in": "r²SCAN+rVV10", "starting_structure": "a measured one from the Crystallography Open Database", "slab": {"atoms": 84, "thickness_A": 17.0, "surface_cell": {"a": 8.94, "b": 14.83, "gamma": 107.5}}}, "ground_state": {"method": "r²SCAN+rVV10", "program": "dft", "energy_above_hull_meV_per_atom": 0, "magnetic_order": "none"}, "notes_on_the_results": {"notes": ["As cut, the slab has an electric field inside, from a polar cut or from charge that passes between its sides, and it wasn't relaxed. Another termination of this face needn't have one. Such a field tilts a slab's levels, and makes its energy depend on its thickness. So its figures are unreliable, and none is given as a value.", "The cut breaks 5.5 Hg–Cl (2.87 Å) and 2.4 Hg–S (2.42 Å) bonds per nm², besides 7.1 Hg–Cl (3.35 Å) contacts, for the two new faces together.", "The remaining notes are on the crystal's structure and ground state.", "Only estimates put some other structures of this formula higher, so one may still be lower. They rest on stored DFT results in the DFT code's r²SCAN, shifted by a fit to the scale of the DFT code's r²SCAN+rVV10. Only the shift depends on structures that a learned potential relaxed."], "on_the_method": {"known_error": "None applies, since it gives no value."}}, "run_times": {"this_property": ["The learned potential PET-OMat, first guess at the structure, which DFT may not use (14 atoms): 12 s on 4 vCPUs (Intel Xeon).", "The learned potential PET-OMat, screening and relaxations of candidate slabs, 3 runs (at most 128 atoms): from 97 s (1 face) to 4.9 min (9 faces) on 16 vCPUs, summing to 8.3 min.", "r²SCAN+rVV10 single point, 17 runs: from 12 s (42 atoms, 4 k-points, cell with vacuum) to 7.3 min (84 atoms, 28 k-points, cell with vacuum) on 16 vCPUs, summing to 31 min.", "r²SCAN+rVV10 single point, 4 runs: from 11 s (14 atoms, 54 k-points) to 1.7 min (56 atoms, 6 k-points, cell with vacuum) on 4 vCPUs, summing to 3.7 min.", "r²SCAN+rVV10 relaxation in a fixed cell, 7 runs (cell with vacuum): from 32 s (70 atoms, 4 k-points, 6 steps) to 5.8 min (84 atoms, 6 k-points, 12 steps) on 16 vCPUs, summing to 16 min.", "r²SCAN+rVV10 single point with band energies, 4 runs (cell with vacuum): from 79 s (70 atoms, 9 k-points, bands at 20 k-points) to 4.6 min (84 atoms, 6 k-points, bands at 17 k-points) on 16 vCPUs, summing to 13 min.", "r²SCAN+rVV10 single point with band energies (14 atoms, 3×3×3 k-mesh, bands at 1 k-point): 9 s on 4 vCPUs (Intel Xeon).", "HSE06 single point with band energies (14 atoms, 3×3×3 k-mesh, bands at 2 k-points): 24 s on 16 vCPUs (Intel Xeon).", "HSE06 single point, 2 runs (42 atoms, 4 k-points, cell with vacuum): 93 s to 1.9 min each on 16 vCPUs (Intel Xeon).", "r²SCAN+rVV10 relaxation in a fixed cell (56 atoms, 4 k-points, cell with vacuum, 9 steps): 74 s on 16 vCPUs (AMD EPYC).", "Together these used 20 vCPU-hours.", "These runs were for 5 cuts of its faces together."]}}